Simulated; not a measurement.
{"formula": "K2AgRhF6", "space_group": "Fm-3m", "property": "orbital make-up of the electronic states", "method": {"name": "r²SCAN, with Löwdin's projections of the states", "program": "our DFT code", "known_error": "In our tests on 61 crystals, our DFT code and VASP agreed within 0.05 eV on a centre and 1 point on a share nine times in ten, but another choice of orbitals often changes a share by 10 to 60% of itself, and typically moves a centre by 0.1 eV, or by 0.3 for an early metal's d and 0.7 for a metal's p."}, "notes": ["Our DFT code projects the states on free atoms' orbitals, made orthogonal by Löwdin's method, and our own script averages over energy, so counts and shares are approximate.", "A shell's centre is the mean energy of the middle 80% of its filled states, over all its element's atoms, and its marks are the means around their 10% and 90% points. Its count includes its share of the bonds, so a formally empty shell has one too.", "What a shell has below the lowest energy that is counted, as in the 2s bands of N, O and F, is left out, so its count can be short.", "Energies are from the valence-band top, and states are counted down to −12 eV, or −17 for K 3p. A shell may have gaps between its marks, so its centre is a mean and needn't be a level. Weight in a distant band can pull a mark far out, and the centre too.", "The shares of the highest filled and the lowest empty state are means over any states that are degenerate with them. Those within 0.3 eV can differ, since a flatter band nearby can outweigh that state.", "The rest of the states lies in shells that aren't named, such as most elements' outer s, or in no orbital, as between the atoms. Most metals' empty p shells aren't projected on, so their neighbours' counts and shares take in part of that weight.", "The remaining notes are on the crystal's structure and ground state.", "r²SCAN puts Cu's and Ag's filled d levels too high, so such a compound's gap is typically 1 to 2 eV too narrow, and can close."], "values": {"filled_shells": {"K 3p": {"electrons_per_atom": 6.0, "centre_eV": -12.74, "lower_mark_eV": -12.8, "upper_mark_eV": -12.7}, "Ag 4d": {"electrons_per_atom": 9.9, "centre_eV": -1.3, "lower_mark_eV": -3.6, "upper_mark_eV": -0.5}, "Rh 4d": {"electrons_per_atom": 7.1, "centre_eV": -1.66, "lower_mark_eV": -6.0, "upper_mark_eV": 0.0}, "F 2p": {"electrons_per_atom": 5.7, "centre_eV": -4.38, "lower_mark_eV": -5.9, "upper_mark_eV": -2.5}}, "shares_within_0.3_eV_of_the_valence_band_top_percent": {"Rh 4d": 73, "F 2p": 23, "Ag 4d": 3, "the rest": 1}, "shares_within_0.3_eV_of_the_conduction_band_bottom_percent": {"Rh 4d": 61, "F 2p": 15, "Ag 4d": 1, "the rest": 22}, "shares_of_the_highest_filled_state_percent": {"Rh 4d": 66, "F 2p": 24, "Ag 4d": 9, "the rest": 2}, "shares_of_the_lowest_empty_state_percent": {"Rh 4d": 61, "F 2p": 12, "Ag 4d": 1, "the rest": 26}}, "structure": {"cell": {"a": 8.597}, "sites": [["K", "8c", 0.25, 0.25, 0.25], ["Ag", "4a", 0, 0, 0], ["Rh", "4b", 0.5, 0.5, 0.5], ["F", "24e", 0.2689, 0, 0]], "relaxed_in": "r²SCAN", "starting_structure": "a calculated one from the Materials Project"}, "ground_state": {"method": "r²SCAN", "program": "our DFT code", "energy_above_hull_meV_per_atom": 16, "magnetic_order": "none"}, "notes_on_the_results": {"notes": ["The highest energy at which K 3p holds most of the states is −12.64 eV, and the next band begins 6.00 eV above that.", "The remaining notes are on the crystal's structure and ground state.", "The crystal lies 16 meV per atom above another structure of this formula, one from our own calculations in space group P2_1/c."]}, "run_times": {"this_property": ["Our DFT code, r²SCAN single point with density of states (10 atoms, 5×5×5 k-mesh, 11×11×11 k-mesh for the density of states): 7 s on 16 vCPUs (Intel Xeon)."]}}